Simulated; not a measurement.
{"formula": "CuS2", "space_group": "Pa-3", "property": "electric field gradients and quadrupole couplings", "method": {"name": "r²SCAN", "program": "dft", "known_error": "In our tests on 74 crystals, 83 quadrupole couplings of various elements lay typically 10% from the measured ones, and within 25% four times in five, though small ones can be far off."}, "notes": ["The gradients are for atoms at rest. Vzz is the tensor's principal value of largest size. A coupling is the size of eQVzz/h, for the isotope's tabulated quadrupole moment Q (Stone, IAEA, INDC(NDS)-0833, 2021).", "The remaining notes are on the crystal's structure and ground state.", "The measured crystal that matches it was made under high pressure, and may be only metastable at normal pressure."], "caution": "Some of these results are doubtful; see the notes after them.", "structure": {"cell": {"a": 5.785}, "sites": [["Cu", "4a", 0, 0, 0], ["S", "8c", 0.3991, 0.3991, 0.3991]], "relaxed_in": "r²SCAN", "starting_structure": "a measured one from the Crystallography Open Database"}, "values": {"sites": {"Cu": {"Vzz_1e21_V_per_m2": 0.33, "asymmetry": 0.0, "Vzz_axis": "along ⟨111⟩", "isotope": "63Cu", "quadrupole_coupling_size_MHz": 1.75, "highest_NQR_line_MHz": 0.877}, "S": {"Vzz_1e21_V_per_m2": 17.8, "asymmetry": 0.0, "isotope": "33S", "quadrupole_coupling_size_MHz": 29.9, "highest_NQR_line_MHz": 14.9}}}, "ground_state": {"method": "r²SCAN", "program": "dft", "energy_above_hull_meV_per_atom": 10, "magnetic_order": "none"}, "notes_on_the_results": {"notes": ["At Cu, a coarser mesh of k-points changes the gradient by 17%.", "Among the atoms of Cu, Vzz lies along 4 different directions.", "By Löwdin's projections, Cu's d orbitals hold 9.63 electrons, and dxy + dx²−y² − (dxz + dyz)/2 − dz² is 0.00, with z along the axis of Vzz. These counts move charge from anions to cations, so they compare only between sites with like neighbours, and to about 0.03 electron. A positive imbalance makes Vzz more positive, but uneven p orbitals, which aren't counted, often outweigh it.", "At S, a coarser mesh of k-points may change the gradient by up to a quarter, or by 0.04 × 10²¹ V/m² where it is small."]}, "run_times": {"this_property": ["r²SCAN single point with electric field gradients, 2 runs (12 atoms): 9 s (432 k-points) and 17 s (1,024 k-points) on 4 vCPUs (AMD EPYC).", "r²SCAN single point (12 atoms, 432 k-points): 16 s on 4 vCPUs (AMD EPYC).", "Together these used 2.8 vCPU-minutes."]}}